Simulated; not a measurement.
{"formula": "Na2O2", "space_group": "P-62m", "property": "relaxed structure and ground state", "method": {"name": "B3LYP", "program": "dft", "in_general": "The crystal is relaxed with density functional theory in a plane-wave PAW code, using B3LYP, a hybrid functional that was fitted to molecules, with a fifth of exact exchange, with spin. DFT starts from a learned potential's guess (PET-MAD or PET-OMat) where that lies near the starting structure, and from the starting structure too where the guess goes far. A few collinear magnetic orders are tried wherever a moment survives, and the relaxation keeps the starting symmetry unless such an order lowers it. All this is at 0 K, for perfectly ordered crystals, without zero-point energy, spin–orbit coupling, a Hubbard U or long-range dispersion forces. Here r²SCAN relaxes each crystal first and searches its magnetic orders. B3LYP then relaxes it again on a coarser k-mesh, and its energy is corrected to the usual mesh by the change that r²SCAN shows between the two. In HSE06, where we tested it, that leaves an error of about 2 meV per atom in an insulator, and up to 20 in a metal. Where both functionals give a crystal no moments and a gap of over 0.15 eV, and r²SCAN shows that the coarser mesh displaces its structure, that is corrected in the same way."}, "notes": ["Its formula, as written here, counts as 2 formula units."], "structure": {"cell": {"a": 6.209, "c": 4.482}, "sites": [["Na", "3f", 0.2996, 0, 0], ["Na", "3g", 0.6338, 0, 0.5], ["O", "2e", 0, 0, 0.3309], ["O", "4h", "1/3", "2/3", 0.171]], "relaxed_in": "B3LYP", "starting_structure": "a measured one from the Crystallography Open Database", "before_relaxation": {"space_group": "P-62m", "cell": {"a": 6.22, "c": 4.47}, "sites": [["Na", "3f", 0.276, 0, 0], ["Na", "3g", 0.634, 0, 0.5], ["O", "2e", 0, 0, 0.333], ["O", "4h", "1/3", "2/3", 0.167]]}}, "values": {"volume_Å3_per_atom": 12.47, "density_g_per_cm3": 2.6, "formation_energy_eV_per_atom": -1.218, "band_gap_eV": 4.17, "least_direct_gap_eV": 4.6, "magnetic_order": "none"}, "measured": ["Measured at an unlisted temperature: a = 6.220 Å and c = 4.470 Å (Tallman et al., Journal of the American Chemical Society 79, 2979, 1957; COD 4124685). The relaxed volume is 0.1% smaller. In the measured cell, the relaxed fractional coordinates put every atom within 0.15 Å of its measured place."], "notes_on_the_results": {"notes": ["Relaxed Na₂O₂ (its formula unit is taken as NaO): space group P-62m, 12 atoms in the primitive cell, 12.47 Å³ per atom, 2.60 g/cm³", "Neighbours: Na1 has 6 O (4 at 2.31 and 2 at 2.38 Å). Na2 has 6 O (2 at 2.40 and 4 at 2.47 Å). O1 has 1 O at 1.52 Å and 6 Na (3 at 2.38 and 3 at 2.40 Å). O2 has 1 O at 1.53 Å and 6 Na (3 at 2.31 and 3 at 2.47 Å). The shortest Na–Na distance is 3.05 Å.", "DFT ends in this structure both from the starting structure and from a learned potential's guess. Those two relaxations were in r²SCAN, from whose result B3LYP went on.", "Formation energy: −1.218 eV per atom, from bcc Na (space group Im-3m) and O₂ molecules.", "Magnetism: no moments.", "r²SCAN had relaxed the crystal to 12.13 Å³ per atom.", "Band gap (B3LYP): 4.17 eV, indirect, from Γ to A. The least direct gap is 4.60 eV, at A. On this structure r²SCAN's gap is 2.46 eV, and its least direct gap is 2.88 eV."]}, "run_times": {"this_calculation": ["r²SCAN single point, 5 runs (12 atoms): from 4 s (45 k-points) to 10 s (80 k-points, spin-polarised) on 4 vCPUs, summing to 39 s.", "r²SCAN relaxation, 2 runs (12 atoms, 80 k-points): 6 s (5 steps) and 13 s (7 steps) on 4 vCPUs.", "B3LYP relaxation (12 atoms, 45 k-points, 5 steps): 22 s on 16 vCPUs (Intel Xeon).", "r²SCAN single point with band energies, 3 runs (12 atoms, 80 k-points): from 6 s (bands at 13 k-points) to 9 s (bands at 65 k-points) on 4 vCPUs (Intel Xeon), summing to 21 s.", "B3LYP single point with band energies (12 atoms, 80 k-points, bands at 1 k-point): 19 s on 16 vCPUs (Intel Xeon).", "Together these used 16 vCPU-minutes."]}}